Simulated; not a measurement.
{"formula": "Ca3(SeO4)(TeO3)2", "space_group": "P2_1", "property": "dielectric response", "method": {"name": "r²SCAN perturbation theory, at 0 K", "program": "dft", "known_error": "In our tests against measurements, in r²SCAN, electronic permittivities of main-group and closed-shell compounds were typically 4% too high (65 crystals), and static ones under 20 were 4% off (85, mostly measured at room temperature)."}, "notes": ["The indices and the reflectance, at normal incidence, hold well below the gap and above the vibrations, and the polarisability is by Clausius and Mossotti's relation. A single permittivity is a mean over directions, and the single index and the reflectance follow from the mean electronic permittivity. The principal indices are listed lowest first, and the birefringence is their spread.", "Tensors have x along a and y in the plane of a and b, and a Born tensor is that of the atom at its site's listed position, with a row for each direction of the field. An element's sites are numbered in the structure's order.", "The listed frequencies are harmonic, at Γ and transverse, with each degenerate set given once. Stability away from Γ wasn't calculated.", "The static permittivity is for a cell that keeps its shape, so it leaves out any part from a piezoelectric strain.", "The values leave out spin–orbit coupling.", "The remaining notes are on the crystal's structure and ground state.", "The gap in r²SCAN is typically 20 to 30% too narrow, by our tests."], "values": {"static_permittivity": 9.4, "electronic_permittivity": 3.18, "ionic_permittivity": 6.21, "refractive_index": 1.78, "principal_refractive_indices": [1.731, 1.807, 1.814], "birefringence": 0.083, "reflectance_below_the_gap": 0.079, "electronic_polarisability_Å3_per_formula_unit": 25.1, "static_permittivity_tensor": [[7.69, 0, -0.59], [0, 10.8, 0], [-0.59, 0, 9.69]], "electronic_permittivity_tensor": [[3.03, 0, -0.09], [0, 3.27, 0], [-0.09, 0, 3.26]], "born_charges_e": [{"site": "Ca1", "mean": 2.42, "tensor": [[2.65, 0.04, -0.08], [-0.11, 2.26, 0.17], [-0.12, -0.13, 2.36]]}, {"site": "Ca2", "mean": 2.54, "tensor": [[2.45, -0.16, 0.01], [0.01, 2.48, -0.25], [0.04, 0.34, 2.69]]}, {"site": "Ca3", "mean": 2.74, "tensor": [[2.3, 0.12, -0.07], [0.02, 3.32, -0.01], [0.01, -0.26, 2.6]]}, {"site": "Te1", "mean": 3.02, "tensor": [[2.13, 0.14, -0.16], [-0.08, 3.38, -0.06], [-0.14, 0, 3.54]]}, {"site": "Te2", "mean": 2.99, "tensor": [[2.54, -0.12, -0.63], [0.07, 3.32, -0.22], [-0.69, -0.3, 3.11]]}, {"site": "Se", "mean": 3.62, "tensor": [[3.61, -0.13, -0.1], [0.11, 3.43, -0.13], [-0.14, 0.32, 3.82]]}, {"site": "O1", "mean": -1.77, "tensor": [[-1.37, -0.23, -0.28], [-0.37, -1.49, -0.25], [-0.84, -0.31, -2.45]]}, {"site": "O2", "mean": -1.72, "tensor": [[-2.26, 0.28, 0.38], [0.32, -1.49, 0.09], [0.87, 0, -1.42]]}, {"site": "O3", "mean": -1.81, "tensor": [[-1.6, 0.22, 0.22], [0.8, -2.2, -0.27], [0.42, -0.23, -1.65]]}, {"site": "O4", "mean": -1.74, "tensor": [[-1.31, -0.06, 0.03], [-0.44, -2.11, -0.55], [-0.13, -0.3, -1.8]]}, {"site": "O5", "mean": -1.66, "tensor": [[-2.02, -0.34, 0.64], [-0.38, -1.48, 0.52], [0.65, 0.37, -1.49]]}, {"site": "O6", "mean": -1.78, "tensor": [[-1.33, -0.06, 0.09], [-0.49, -2.11, 0.69], [0.47, 0.75, -1.92]]}, {"site": "O7", "mean": -1.71, "tensor": [[-1.17, 0.01, -0.25], [-0.07, -1.52, 0.74], [-0.17, 0.59, -2.44]]}, {"site": "O8", "mean": -1.84, "tensor": [[-1.34, -0.29, 0.31], [0.05, -2.18, 0.92], [-0.06, 0.69, -2.01]]}, {"site": "O9", "mean": -1.63, "tensor": [[-1.47, -0.26, -0.27], [-0.35, -1.75, -0.45], [-0.31, -0.56, -1.66]]}, {"site": "O10", "mean": -1.66, "tensor": [[-1.82, 0.63, 0.15], [0.63, -1.86, 0.02], [0.15, -0.12, -1.29]]}], "infrared_active_frequencies_cm-1": [59, 60, 64, 70, 72, 75, 76, 79, 82, 91, 97, 98, 105, 106, 112, 118, 128, 129, 134, 145, 149, 149, 153, 154, 155, 165, 167, 174, 175, 179, 183, 183, 189, 194, 199, 204, 220, 221, 225, 226, 226, 233, 242, 244, 252, 256, 266, 266, 278, 309, 318, 325, 326, 341, 347, 351, 352, 355, 360, 382, 386, 388, 399, 406, 407, 409, 413, 419, 425, 437, 438, 450, 454, 662, 666, 689, 689, 713, 726, 742, 762, 786, 791, 794, 804, 841, 843, 856, 860, 867, 868, 872, 881], "permittivity_that_each_adds": [0.23, 0.03, 0.13, 0.13, 0.09, 0.19, 0.0, 0.02, 0.01, 0.13, 0.31, 0.12, 0.0, 0.18, 0.12, 0.0, 0.24, 0.06, 0.07, 0.09, 0.16, 0.12, 0.01, 0.0, 0.34, 0.01, 0.01, 0.04, 0.02, 0.34, 0.03, 0.0, 0.02, 0.28, 0.19, 0.04, 0.11, 0.01, 0.01, 0.02, 0.02, 0.01, 0.03, 0.19, 0.17, 0.16, 0.05, 0.01, 0.0, 0.12, 0.07, 0.0, 0.04, 0.02, 0.07, 0.11, 0.05, 0.08, 0.0, 0.21, 0.0, 0.0, 0.02, 0.01, 0.08, 0.07, 0.05, 0.01, 0.0, 0.0, 0.01, 0.01, 0.02, 0.06, 0.02, 0.09, 0.01, 0.16, 0.01, 0.0, 0.05, 0.01, 0.0, 0.02, 0.0, 0.01, 0.03, 0.02, 0.02, 0.01, 0.01, 0.05, 0.0], "other_optical_frequencies_cm-1": [], "highest_polar_longitudinal_frequency_cm-1": 903}, "structure": {"cell": {"a": 8.39, "b": 5.62, "c": 11.168, "beta": 108.38}, "sites": [["Ca", "2a", 0.0094, 0, 0.1328], ["Ca", "2a", 0.0405, 0.4331, 0.3934], ["Ca", "2a", 0.3239, 0.4759, 0.1996], ["Te", "2a", 0.2649, 0.9856, 0.952], ["Te", "2a", 0.2945, 0.9595, 0.4346], ["Se", "2a", 0.3498, 0.4757, 0.7196], ["O", "2a", 0.0863, 0.8832, 0.8157], ["O", "2a", 0.123, 0.063, 0.4944], ["O", "2a", 0.1607, 0.2282, 0.0181], ["O", "2a", 0.1787, 0.7299, 0.3176], ["O", "2a", 0.2134, 0.3708, 0.7843], ["O", "2a", 0.2139, 0.753, 0.0541], ["O", "2a", 0.252, 0.5935, 0.5806], ["O", "2a", 0.2411, 0.2015, 0.3126], ["O", "2a", 0.4662, 0.6826, 0.8113], ["O", "2a", 0.4688, 0.2561, 0.6997]], "relaxed_in": "r²SCAN", "starting_structure": "a calculated one from the Open Quantum Materials Database"}, "ground_state": {"method": "r²SCAN", "program": "dft", "energy_above_hull_meV_per_atom": 21, "magnetic_order": "none"}, "notes_on_the_results": {"notes": ["Of the 6.21 that the ions add to the mean permittivity, 0.34 comes from the vibration at 179 cm⁻¹ (kinetic energy 70% O and 20% Ca). The lowest vibration that adds 0.1 or more is at 59 cm⁻¹ (48% O, 21% Te, 19% Ca and 12% Se), and adds 0.23. The polar vibrations' mean frequency, weighted by what each adds and taken over inverse squares, is 128 cm⁻¹.", "The lowest optical vibration's kinetic energy is 48% O, 21% Te, 19% Ca and 12% Se, and the highest one's 79% O and 20% Se."]}, "run_times": {"this_property": ["r²SCAN DFPT Γ-point phonons, permittivity and Born charges with their ground state (32 atoms, 24 k-points, further k-points of its own for the field's response): 2.0 min on 16 vCPUs (AMD EPYC)."]}}